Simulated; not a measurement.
{"material": "amorphous BaTiO₃ on GaN", "family": "amorphous insulators on GaN and silicon carbide", "design": {"channel": "GaN", "host": "Ti", "guest": "Ba", "share": 0.5, "nitrogen": 0}, "what": "one cell of amorphous BaTiO₃", "formula": "Ba20Ti20O60", "method": "Quenched from the melt with the learned potential PET-MAD, which also gave the vibrations, and relaxed with its cell in r²SCAN (our DFT code). The gap with vibrations is from one snapshot, so its difference from the gap at rest is noisy. A gap is at Γ. It passes over one filled level for every 20 anions, and up to as many empty ones that are spread over fewer than ten atoms. The optical permittivity is from r²SCAN in VASP.", "check_against_measurements": {"summary": "Barriers for holes were compared with 18 photoemission values from three groups, mostly of simple oxides on GaN. A change of insulator within one group's values was 0.63 eV off, against 1.03 eV for predicting no change, but among the metal oxides alone it was hardly better than predicting no change. Barriers for electrons failed the same check (1.6 eV off, no better than no change), and oxynitrides, the interface's own dipole and the other properties are unchecked.", "properties": {"barrier for holes": {"bar": "missed, with an error in a change of 0.63 eV, where 0.5 was allowed and predicting no change gives 1.03", "least_change_taken_as_resolved": "0.65 eV"}}, "failed": {"barrier for electrons": "an error in a change of 1.63 eV, against a bar of 0.50 and 1.60 for predicting no change"}}, "known_limit": "Against 12 measured cases on GaN and SiC, ten of this method's conduction edges were within about 0.8 eV, as often high as low. MgO's was about 3 eV too low, and that of an oxide of Al and Ti 1.5 eV too high. So a change in the barrier for electrons between insulators was no better than predicting none.", "caveats": ["By our own rule, a cell is partly crystallised if its cations' strongest Bragg peak is over half a perfect crystal's. Glassy ones have 0.15 to 0.4 of it, and some lie between.", "The hybrid's gaps of these glasses can miss those of real films by about 2 eV either way. Silica's is 9.9 eV against a measured 8.9 (Afanas'ev and Stesmans, 2000), and MgO's barriers on GaN are 2.3 eV for holes and 0.1 for electrons, against a measured 1.2 and 2.8 (Supardan and colleagues, 2019)."], "quench_ps": 13.8, "partly_crystallised": false, "density_g_cm3": 4.444, "optical_permittivity_zz": 3.612, "gap_ev": {"r2scan": 3.188, "hse06": 4.334, "dielectric_dependent_pbe0": 5.338, "dielectric_dependent_pbe0_with_vibrations": 4.922}, "cations": {"Ba": {"anions_around": 6.5, "median_bond_angstrom": 2.752}, "Ti": {"anions_around": 4.9, "median_bond_angstrom": 1.885}}, "largest_force_left_ev_angstrom": 0.323, "structure_from_learned_potential": {"lattice_angstrom": [[12.267, 0.0, 0.0], [0.0, 12.267, 0.0], [0.0, 0.0, 12.267]], "sites_fractional": [["Ti", 0.0228, 0.6487, 0.0894], ["Ti", 0.1984, 0.6865, 0.8565], ["O", 0.1984, 0.9415, 0.5399], ["Ba", 0.0754, 0.771, 0.6255], ["Ba", 0.7977, 0.0885, 0.6563], ["O", 0.9218, 0.4123, 0.3329], ["Ti", 0.2208, 0.2173, 0.8898], ["Ba", 0.992, 0.4853, 0.7977], ["O", 0.4557, 0.5847, 0.0748], ["O", 0.3231, 0.6221, 0.8797], ["Ti", 0.1606, 0.8672, 0.1686], ["O", 0.2339, 0.2119, 0.0587], ["Ti", 0.7714, 0.0098, 0.369], ["Ba", 0.5642, 0.4199, 0.6052], ["O", 0.3516, 0.8189, 0.4033], ["O", 0.0683, 0.1915, 0.222], ["O", 0.8665, 0.8928, 0.3303], ["Ti", 0.8943, 0.5138, 0.2354], ["O", 0.5572, 0.8965, 0.1395], ["O", 0.0428, 0.5429, 0.1923], ["Ba", 0.3756, 0.0096, 0.0067], ["Ba", 0.5287, 0.6076, 0.8548], ["Ti", 0.379, 0.6188, 0.5121], ["O", 0.9289, 0.2589, 0.7724], ["O", 0.6731, 0.7672, 0.3844], ["O", 0.1488, 0.6153, 0.7397], ["O", 0.9659, 0.1925, 0.0241], ["O", 0.7026, 0.5506, 0.4867], ["Ba", 0.5412, 0.2739, 0.9424], ["O", 0.2815, 0.8489, 0.096], ["Ti", 0.7309, 0.9752, 0.921], ["O", 0.7802, 0.6144, 0.8901], ["Ba", 0.5825, 0.8296, 0.5846], ["O", 0.9961, 0.1399, 0.5868], ["Ba", 0.4321, 0.7462, 0.2119], ["Ba", 0.0711, 0.0714, 0.3952], ["Ti", 0.7895, 0.7587, 0.8188], ["Ti", 0.2035, 0.7659, 0.3766], ["O", 0.6693, 0.2452, 0.5706], ["Ba", 0.7568, 0.7919, 0.153], ["O", 0.1369, 0.0941, 0.9103], ["O", 0.795, 0.8332, 0.9533], ["Ti", 0.7906, 0.5059, 0.9966], ["Ti", 0.8687, 0.225, 0.9164], ["Ba", 0.8382, 0.2313, 0.1902], ["Ti", 0.5601, 0.4986, 0.1234], ["O", 0.2608, 0.4113, 0.2573], ["O", 0.7435, 0.2332, 0.9816], ["O", 0.1898, 0.2076, 0.7278], ["O", 0.8358, 0.0718, 0.8658], ["O", 0.1851, 0.8318, 0.8202], ["O", 0.1777, 0.9083, 0.3119], ["O", 0.7965, 0.4417, 0.1513], ["O", 0.4929, 0.6287, 0.4074], ["O", 0.628, 0.5973, 0.2254], ["O", 0.23, 0.6585, 0.4857], ["O", 0.8697, 0.4, 0.9395], ["Ti", 0.3244, 0.958, 0.4633], ["Ba", 0.8568, 0.3383, 0.5141], ["O", 0.3329, 0.0847, 0.3903], ["O", 0.4907, 0.4227, 0.7877], ["Ti", 0.7875, 0.6239, 0.5899], ["O", 0.0447, 0.7563, 0.407], ["O", 0.7115, 0.8936, 0.7781], ["O", 0.6696, 0.0623, 0.273], ["O", 0.8696, 0.5183, 0.6332], ["Ti", 0.9002, 0.76, 0.392], ["Ti", 0.6135, 0.0283, 0.1242], ["O", 0.8794, 0.6172, 0.0792], ["O", 0.7595, 0.0018, 0.0755], ["O", 0.5027, 0.126, 0.1195], ["O", 0.1028, 0.6257, 0.9677], ["O", 0.1127, 0.9989, 0.1125], ["O", 0.2105, 0.7058, 0.2487], ["O", 0.031, 0.7929, 0.1194], ["O", 0.359, 0.1703, 0.8678], ["O", 0.8573, 0.124, 0.3864], ["O", 0.9237, 0.7721, 0.7761], ["Ba", 0.5443, 0.1295, 0.4563], ["Ba", 0.1449, 0.4722, 0.3906], ["O", 0.6411, 0.478, 0.996], ["O", 0.5941, 0.0215, 0.948], ["O", 0.8531, 0.6439, 0.3098], ["O", 0.6977, 0.9921, 0.4944], ["Ba", 0.2872, 0.4435, 0.7291], ["O", 0.4397, 0.6669, 0.6329], ["Ba", 0.35, 0.2391, 0.2363], ["Ba", 0.2706, 0.0126, 0.7252], ["Ti", 0.1005, 0.1486, 0.0889], ["Ba", 0.2619, 0.4762, 0.0693], ["O", 0.7027, 0.6801, 0.6966], ["O", 0.866, 0.7429, 0.5355], ["O", 0.3659, 0.4753, 0.5301], ["O", 0.0621, 0.3639, 0.6079], ["Ba", 0.0096, 0.9258, 0.9285], ["O", 0.1852, 0.3622, 0.8943], ["O", 0.4972, 0.3724, 0.1451], ["Ti", 0.6369, 0.6311, 0.3713], ["Ti", 0.0514, 0.238, 0.6791], ["O", 0.4282, 0.9804, 0.568]]}, "structure_after_r2scan": {"lattice_angstrom": [[12.44, -0.143, -0.331], [-0.143, 10.932, -0.012], [-0.331, -0.012, 12.826]], "sites_fractional": [["Ti", 0.0121, 0.6513, 0.0697], ["Ti", 0.2028, 0.7099, 0.8602], ["O", 0.2107, 0.9687, 0.5173], ["Ba", 0.0665, 0.8028, 0.6318], ["Ba", 0.7854, 0.0982, 0.6722], ["O", 0.941, 0.3906, 0.3151], ["Ti", 0.2006, 0.2442, 0.8929], ["Ba", 0.9931, 0.5002, 0.8004], ["O", 0.4678, 0.4997, 0.1007], ["O", 0.3332, 0.6717, 0.9094], ["Ti", 0.1618, 0.8632, 0.1757], ["O", 0.2086, 0.2597, 0.0489], ["Ti", 0.7445, 0.989, 0.3784], ["Ba", 0.5803, 0.4607, 0.6314], ["O", 0.3533, 0.8149, 0.415], ["O", 0.1089, 0.1988, 0.2349], ["O", 0.8797, 0.9218, 0.3215], ["Ti", 0.9093, 0.501, 0.2224], ["O", 0.5277, 0.8432, 0.1178], ["O", 0.0464, 0.5304, 0.164], ["Ba", 0.3535, 0.9418, 0.9863], ["Ba", 0.5303, 0.6115, 0.9099], ["Ti", 0.3776, 0.6486, 0.5115], ["O", 0.9193, 0.2601, 0.7756], ["O", 0.7185, 0.7935, 0.3671], ["O", 0.1621, 0.6342, 0.7414], ["O", 0.951, 0.1613, 0.0582], ["O", 0.7325, 0.5593, 0.4795], ["Ba", 0.5375, 0.2489, 0.9226], ["O", 0.2678, 0.7963, 0.1135], ["Ti", 0.7041, 0.9641, 0.9011], ["O", 0.7781, 0.555, 0.8701], ["Ba", 0.5736, 0.8513, 0.6178], ["O", 0.0162, 0.0155, 0.7133], ["Ba", 0.4092, 0.6786, 0.2364], ["Ba", 0.049, 0.0767, 0.3988], ["Ti", 0.7802, 0.7276, 0.8133], ["Ti", 0.1932, 0.7856, 0.394], ["O", 0.6783, 0.2749, 0.5809], ["Ba", 0.7567, 0.7785, 0.1438], ["O", 0.0658, 0.1669, 0.8969], ["O", 0.7308, 0.7938, 0.941], ["Ti", 0.7928, 0.4557, 0.9853], ["Ti", 0.9016, 0.2309, 0.925], ["Ba", 0.7924, 0.2005, 0.1816], ["Ti", 0.5986, 0.4582, 0.1521], ["O", 0.3039, 0.4633, 0.2479], ["O", 0.7618, 0.2865, 0.9514], ["O", 0.1771, 0.2281, 0.7277], ["O", 0.8229, 0.0676, 0.8843], ["O", 0.1986, 0.8719, 0.834], ["O", 0.1916, 0.9332, 0.3053], ["O", 0.7926, 0.4319, 0.15], ["O", 0.5251, 0.6693, 0.442], ["O", 0.6259, 0.593, 0.2485], ["O", 0.2224, 0.6609, 0.4941], ["O", 0.9368, 0.3931, 0.9669], ["Ti", 0.3385, 0.9842, 0.4521], ["Ba", 0.8528, 0.346, 0.4924], ["O", 0.3656, 0.1138, 0.3718], ["O", 0.4861, 0.4277, 0.7978], ["Ti", 0.8133, 0.6414, 0.5854], ["O", 0.0434, 0.8016, 0.4241], ["O", 0.7273, 0.8837, 0.7644], ["O", 0.641, 0.0246, 0.2733], ["O", 0.9181, 0.5428, 0.6102], ["Ti", 0.9022, 0.7782, 0.3864], ["Ti", 0.5781, 0.9948, 0.137], ["O", 0.8725, 0.6166, 0.0571], ["O", 0.6962, 0.0047, 0.0563], ["O", 0.4781, 0.0974, 0.0905], ["O", 0.0954, 0.6559, 0.9539], ["O", 0.1511, 0.0048, 0.0892], ["O", 0.1799, 0.7004, 0.279], ["O", 0.0208, 0.8029, 0.1255], ["O", 0.3252, 0.1596, 0.8829], ["O", 0.8124, 0.1362, 0.3828], ["O", 0.9168, 0.7422, 0.7882], ["Ba", 0.5627, 0.177, 0.4358], ["Ba", 0.1614, 0.4679, 0.3557], ["O", 0.6448, 0.4634, 0.014], ["O", 0.5772, 0.0206, 0.8566], ["O", 0.882, 0.645, 0.2976], ["O", 0.6816, 0.9946, 0.4999], ["Ba", 0.2993, 0.4613, 0.7104], ["O", 0.4197, 0.6892, 0.6399], ["Ba", 0.3647, 0.2502, 0.2083], ["Ba", 0.2926, 0.0382, 0.7084], ["Ti", 0.099, 0.1639, 0.1021], ["Ba", 0.249, 0.5028, 0.057], ["O", 0.7115, 0.6583, 0.6844], ["O", 0.8672, 0.7823, 0.5289], ["O", 0.3822, 0.4867, 0.517], ["O", 0.998, 0.2096, 0.5756], ["Ba", 0.006, 0.9374, 0.9136], ["O", 0.2002, 0.4059, 0.8762], ["O", 0.5869, 0.3149, 0.2148], ["Ti", 0.6503, 0.6497, 0.3822], ["Ti", 0.0348, 0.1779, 0.7101], ["O", 0.4344, 0.0161, 0.56]]}, "run_times": ["r²SCAN and HSE06 on the channel's crystal in our DFT code (4 atoms): 11 s on 16 vCPUs (Intel Xeon).", "melt, quench and vibrations of the glass with PET-MAD, 6 runs (100 atoms): 1,839 to 3,179 s each on 4 vCPUs (AMD EPYC).", "r²SCAN relaxation of the glass in our DFT code, 6 runs (100 atoms): 161 to 1,033 s each on 16 vCPUs (AMD EPYC, Intel Xeon).", "levels of the glass in our DFT code, once with HSE06 and twice with dielectric-dependent PBE0, 6 runs (100 atoms): 462 to 707 s each on 16 vCPUs (AMD EPYC, Intel Xeon).", "melt and quench of the insulator on the channel with PET-MAD, 10 runs (277 atoms): 1,230 to 12,108 s each on 16 vCPUs (AMD EPYC, Intel Xeon).", "r²SCAN relaxation of the stack in our DFT code, 10 runs (367 atoms): 346 to 1,459 s each on 16 vCPUs (AMD EPYC, Intel Xeon)."]}